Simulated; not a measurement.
{"formula": "Ti3MoC4", "space_group": "I4/mmm", "property": "orbital make-up of the electronic states", "method": {"name": "r²SCAN, with Löwdin's projections of the states", "program": "our DFT code", "known_error": "In our tests on 61 crystals, our DFT code and VASP agreed within 0.05 eV on a centre and 1 point on a share nine times in ten, but another choice of orbitals often changes a share by 10 to 60% of itself, and typically moves a centre by 0.1 eV, or by 0.3 for an early metal's d and 0.7 for a metal's p."}, "notes": ["Our DFT code projects the states on free atoms' orbitals, made orthogonal by Löwdin's method, and our own script averages over energy, so counts and shares are approximate.", "A shell's centre is the mean energy of the middle 80% of its filled states, over all its element's atoms, and its marks are the means around their 10% and 90% points. Its count includes its share of the bonds, so a formally empty shell has one too.", "Energies are from the Fermi level, and states are counted down to −17 eV. A shell may have gaps between its marks, so its centre is a mean and needn't be a level. Weight in a distant band can pull a mark far out, and the centre too.", "Densities of states are of both spins, and are converged to about 5%, except beside narrow peaks and in dips. Those at the Fermi level are averaged over about 0.1 eV, so beside a steep edge they take in its tail.", "The rest of the states lies in shells that aren't named, such as most elements' outer s, or in no orbital, as between the atoms. Most metals' empty p shells aren't projected on, so their neighbours' counts and shares take in part of that weight."], "structure": {"cell": {"a": 4.319, "c": 8.671}, "sites": [["Ti", "2a", 0, 0, 0], ["Ti", "4d", 0, 0.5, 0.25], ["Mo", "2b", 0, 0, 0.5], ["C", "4c", 0, 0.5, 0], ["C", "4e", 0, 0, 0.2469]], "relaxed_in": "r²SCAN", "starting_structure": "a calculated one from the Alexandria database"}, "values": {"filled_shells": {"Ti 3d": {"electrons_per_atom": 2.7, "centre_eV": null, "lower_mark_eV": null, "upper_mark_eV": -1.3}, "Mo 4d": {"electrons_per_atom": 4.8, "centre_eV": null, "lower_mark_eV": null, "upper_mark_eV": -1.2}, "C 2p": {"electrons_per_atom": 3.3, "centre_eV": -3.91, "lower_mark_eV": -5.9, "upper_mark_eV": -1.7}}, "states_at_the_fermi_level_per_eV_per_atom": 0.28, "mean_states_per_eV_per_atom_in_ranges_from_the_fermi_level": {"−1.5 to 0 eV": 0.21, "−0.3 to 0 eV": 0.31, "0 to 0.3 eV": 0.28, "0 to 1.5 eV": 0.44}, "shares_at_the_fermi_level_percent": {"Ti 3d": 39, "Mo 4d": 29, "C 2p": 28, "the rest": 3}, "states_at_the_fermi_level_per_eV_per_atom_of_its_element": {"Ti 3d": 0.29, "Mo 4d": 0.65, "C 2p": 0.16}}, "ground_state": {"method": "r²SCAN", "program": "our DFT code", "energy_above_hull_meV_per_atom": 42, "magnetic_order": "none"}, "notes_on_the_results": {"notes": ["Part of Ti 3d lies far down, among the s bands, which pull its lower mark down to −9.0 eV, and can pull its centre too, which comes out at −3.73 eV, so neither is given as a value.", "Part of Mo 4d lies far down, among the s bands, which pull its lower mark down to −9.6 eV, and can pull its centre too, which comes out at −4.52 eV, so neither is given as a value.", "Within 1.5 eV of the Fermi level the density of states, per eV and atom and averaged over about 0.1 eV, is highest (0.67) at the upper end of that range. Within 1.5 eV of the Fermi level it is lowest (0.13) at −1.20 eV."]}, "run_times": {"this_property": ["Our DFT code, r²SCAN single point with density of states (8 atoms, 9×9×9 k-mesh, 17×17×17 k-mesh for the density of states): 10 s on 16 vCPUs (AMD EPYC)."]}}